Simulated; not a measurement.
{"formula": "Ca4Ru6O19", "space_group": "I23", "property": "phonon spectrum", "method": {"name": "harmonic phonons by finite displacements in r²SCAN", "program": "The DFT code for the forces and phonopy 4.13 for the dynamical matrices, with our own scripts for the force constants, their interpolation and the sums", "known_error": "In our tests of r²SCAN on magnetic insulators, mostly with a U, the highest optical frequency at Γ, without any longitudinal shift, was typically 1% from the measured one and at worst 35% (17 crystals), and the entropy, which lacks the spins' part, up to 22% too low (4). Those tests had phonopy's usual interpolation, and not this one, which hasn't been tested against measurement. It's least sure for the softest sound waves, which it can make too stiff or too soft, and so for the displacements, above all in layers, chains or molecules."}, "notes": ["The force constants are from frozen waves at 4 distinct wavevectors, on a superlattice that is at least 15 Å across.", "Its magnetic state has less symmetry than its space group, as has any distortion that comes with it, which can split modes, and where it makes two kinds of one named point, the softer is listed.", "The LO–TO splitting is from Born charges and ε∞ found by perturbation theory with PBEsol+U, on the crystal as relaxed in PBEsol+U, with a U of 3.5 eV on Ru, so the longitudinal modes and the highest frequency are less sure than the rest.", "The sums over the modes are given whether or not the crystal survives to each temperature, and leave out anharmonicity, thermal expansion and the spins' part.", "An instability between the calculated wavevectors could be missed, as could a weak one to a uniform strain.", "The Debye temperature is that of a Debye spectrum with the same mean frequency, and can lie far from the usual one, which rests on the sound waves.", "The remaining notes are on the crystal's structure and ground state.", "r²SCAN can choose the wrong magnetic order, or give one to a crystal that really has none."], "caution": "The crystal's structure or ground state is in some doubt; see the notes after the results.", "values": {"has_imaginary_modes": false, "highest_frequency_cm-1": 730, "optical_frequencies_at_gamma_cm-1": [89, 89, 89, 110, 113, 113, 122, 122, 124, 128, 151, 153, 153, 159, 159, 160, 160, 160, 195, 195, 203, 203, 205, 206, 212, 212, 218, 239, 271, 286, 286, 295, 302, 302, 309, 309, 312, 328, 328, 340, 340, 340, 367, 367, 367, 370, 376, 376, 413, 413, 423, 445, 445, 446, 456, 458, 458, 482, 483, 483, 497, 500, 500, 540, 540, 543, 543, 549, 565, 565, 566, 577, 592, 597, 597, 615, 626, 626, 644, 709, 709, 709, 721, 721], "frequencies_at_zone_boundary_cm-1": {"N": [31, 67, 74, 85, 96, 101, 105, 116, 118, 124, 125, 141, 143, 145, 152, 155, 158, 167, 172, 176, 177, 183, 185, 190, 198, 204, 208, 222, 226, 239, 260, 264, 265, 276, 292, 292, 299, 304, 306, 314, 331, 331, 338, 349, 352, 358, 361, 363, 376, 379, 393, 414, 419, 425, 428, 434, 446, 453, 455, 460, 476, 480, 483, 510, 523, 529, 535, 547, 549, 551, 557, 560, 566, 570, 579, 598, 606, 610, 615, 622, 626, 680, 686, 707, 710, 722, 726], "H": [66, 70, 70, 80, 80, 81, 112, 112, 115, 127, 127, 128, 148, 148, 151, 155, 155, 167, 167, 167, 189, 192, 192, 197, 204, 204, 229, 229, 234, 234, 236, 269, 269, 269, 289, 293, 299, 299, 302, 302, 331, 338, 339, 339, 347, 350, 350, 371, 376, 377, 377, 415, 421, 421, 444, 449, 450, 450, 453, 453, 477, 480, 480, 492, 504, 504, 545, 545, 551, 551, 553, 567, 567, 567, 571, 598, 598, 603, 621, 637, 637, 695, 695, 709, 712, 712, 730]}, "dispersion_cm-1": {"(ζ, 0, 0)": {"ζ = 0": [0, 0, 0, 89, 89, 89, 111, 113, 114, 122, 123, 125, 128, 151, 153, 154, 159, 159, 160, 160, 173, 195, 199, 203, 203, 205, 208, 212, 213, 218, 239, 271, 286, 290, 296, 302, 302, 309, 309, 312, 328, 329, 340, 340, 346, 367, 367, 369, 373, 376, 394, 413, 418, 424, 445, 445, 448, 456, 458, 469, 483, 483, 483, 498, 500, 539, 539, 540, 543, 548, 564, 565, 565, 577, 585, 592, 597, 598, 615, 626, 635, 673, 709, 709, 710, 721, 721], "ζ = 1/2*": [40, 47, 80, 92, 95, 99, 101, 104, 110, 124, 127, 131, 140, 147, 150, 154, 156, 169, 173, 174, 176, 189, 189, 195, 201, 206, 211, 219, 222, 233, 251, 266, 272, 282, 291, 294, 301, 304, 310, 314, 322, 334, 338, 341, 354, 358, 360, 371, 374, 378, 386, 414, 419, 427, 429, 443, 447, 454, 456, 460, 472, 478, 482, 505, 516, 523, 534, 541, 549, 557, 560, 564, 566, 569, 576, 598, 600, 610, 616, 628, 634, 679, 693, 709, 711, 719, 729], "ζ = 1": [66, 70, 70, 80, 80, 81, 112, 112, 115, 127, 127, 128, 148, 148, 151, 155, 155, 167, 167, 167, 189, 192, 192, 197, 204, 204, 229, 229, 234, 234, 236, 269, 269, 269, 289, 293, 299, 299, 302, 302, 331, 338, 339, 339, 347, 350, 350, 371, 376, 377, 377, 415, 421, 421, 444, 449, 450, 450, 453, 453, 477, 480, 480, 492, 504, 504, 545, 545, 551, 551, 553, 567, 567, 567, 571, 598, 598, 603, 621, 637, 637, 695, 695, 709, 712, 712, 730]}, "(ζ, ζ, 0)": {"ζ = 0": [0, 0, 0, 89, 89, 89, 111, 113, 114, 122, 122, 126, 129, 152, 153, 154, 159, 159, 160, 160, 172, 195, 197, 203, 203, 205, 208, 212, 212, 218, 239, 271, 286, 288, 297, 302, 302, 309, 309, 312, 328, 328, 340, 340, 346, 367, 367, 369, 375, 376, 394, 413, 416, 424, 445, 445, 450, 456, 458, 464, 483, 483, 483, 499, 500, 539, 539, 541, 543, 547, 564, 565, 565, 577, 585, 592, 597, 597, 615, 626, 629, 681, 709, 709, 709, 721, 721], "ζ = 1/4*": [25, 49, 69, 78, 89, 97, 103, 111, 115, 122, 127, 134, 136, 143, 149, 151, 162, 164, 168, 173, 175, 188, 192, 197, 202, 205, 208, 215, 221, 225, 246, 270, 277, 288, 292, 297, 301, 305, 306, 313, 327, 333, 339, 347, 348, 361, 365, 367, 376, 378, 392, 413, 417, 423, 442, 443, 446, 457, 458, 462, 470, 480, 482, 506, 512, 527, 538, 547, 549, 555, 561, 564, 565, 570, 579, 596, 600, 605, 614, 624, 627, 680, 698, 708, 710, 722, 725], "ζ = 1/2": [31, 67, 74, 85, 96, 101, 105, 116, 118, 124, 125, 141, 143, 145, 152, 155, 158, 167, 172, 176, 177, 183, 185, 190, 198, 204, 208, 222, 226, 239, 260, 264, 265, 276, 292, 292, 299, 304, 306, 314, 331, 331, 338, 349, 352, 358, 361, 363, 376, 379, 393, 414, 419, 425, 428, 434, 446, 453, 455, 460, 476, 480, 483, 510, 523, 529, 535, 547, 549, 551, 557, 560, 566, 570, 579, 598, 606, 610, 615, 622, 626, 680, 686, 707, 710, 722, 726]}, "(ζ, ζ, ζ)": {"ζ = 0": [0, 0, 0, 89, 89, 89, 111, 113, 114, 122, 123, 125, 128, 151, 153, 154, 159, 159, 160, 160, 173, 195, 200, 203, 204, 205, 207, 212, 213, 218, 239, 271, 286, 291, 296, 302, 302, 309, 309, 312, 328, 329, 340, 340, 347, 367, 367, 370, 373, 376, 393, 413, 419, 423, 445, 445, 446, 456, 458, 472, 482, 483, 483, 497, 500, 538, 539, 540, 543, 549, 564, 565, 565, 577, 586, 592, 597, 599, 615, 626, 640, 666, 709, 709, 710, 721, 721], "ζ = 1/2*": [72, 79, 87, 88, 89, 94, 95, 95, 126, 138, 141, 141, 142, 143, 151, 151, 152, 170, 171, 174, 176, 189, 191, 192, 205, 208, 208, 210, 211, 258, 263, 264, 268, 276, 279, 281, 297, 311, 314, 324, 326, 327, 349, 349, 350, 361, 361, 362, 382, 382, 384, 417, 422, 426, 427, 431, 433, 456, 457, 458, 479, 481, 482, 525, 528, 530, 536, 538, 549, 550, 550, 566, 568, 570, 578, 598, 608, 611, 618, 622, 630, 678, 680, 687, 720, 722, 724], "ζ = 1": [66, 70, 70, 80, 80, 81, 112, 112, 115, 127, 127, 128, 148, 148, 151, 155, 155, 167, 167, 167, 189, 192, 192, 197, 204, 204, 229, 229, 234, 234, 236, 269, 269, 269, 289, 293, 299, 299, 302, 302, 331, 338, 339, 339, 347, 350, 350, 371, 376, 377, 377, 415, 421, 421, 444, 449, 450, 450, 453, 453, 477, 480, 480, 492, 504, 504, 545, 545, 551, 551, 553, 567, 567, 567, 571, 598, 598, 603, 621, 637, 637, 695, 695, 709, 712, 712, 730]}}, "density_of_states": {"bin_width_cm-1": 40, "percent_of_modes": [0, 3, 7, 9, 9, 6, 5, 7, 7, 6, 5, 8, 3, 7, 6, 6, 1, 4, 2]}, "mean_frequency_cm-1": 358, "mean_frequency_by_element_cm-1": {"Ca": 169, "Ru": 250, "O": 432}, "debye_temperature_of_the_mean_frequency_K": 687, "widest_gap_cm-1": 18, "branch_groups": [{"branches": 51, "range_cm-1": [0, 394], "kinetic_energy_percent": {"O": 48, "Ru": 28, "Ca": 23}}, {"branches": 12, "range_cm-1": [412, 483], "kinetic_energy_percent": {"O": 87, "Ru": 13}}, {"branches": 12, "range_cm-1": [492, 586], "kinetic_energy_percent": {"O": 89, "Ru": 10}}, {"branches": 6, "range_cm-1": [592, 644], "kinetic_energy_percent": {"O": 92}}, {"branches": 6, "range_cm-1": [660, 730], "kinetic_energy_percent": {"O": 95}}], "zero_point_energy_meV_per_atom": 66.6, "vibrational_free_energy_meV_per_atom": {"50 K": 66, "100 K": 65, "200 K": 56, "298 K": 40, "600 K": -46, "1000 K": -214}, "vibrational_entropy_J_per_K_mol_atoms": {"50 K": 1.2, "100 K": 4.6, "200 K": 12.4, "298 K": 19.2, "600 K": 34.2, "1000 K": 46.3}, "isochoric_heat_capacity_J_per_K_mol_atoms": {"50 K": 2.8, "100 K": 7.5, "200 K": 15.0, "298 K": 19.0, "600 K": 23.1, "1000 K": 24.3}, "isochoric_specific_heat_at_298_K_J_per_g_K": 0.516, "mean_on_site_force_constant_N_per_m": {"Ca": 81, "Ru": 520, "O": 203}, "rms_displacement_along_one_axis_at_298_K_Å": {"Ca": 0.108, "Ru": 0.069, "O": 0.091}, "rms_displacement_along_one_axis_at_0_K_Å": {"Ca": 0.055, "Ru": 0.032, "O": 0.057}}, "structure": {"cell": {"a": 9.072}, "sites": [["Ca", "8c", 0.1437, 0.1437, 0.1437], ["Ru", "12e", 0.165, 0.5, 0], ["O", "2a", 0, 0, 0], ["O", "12d", 0.3622, 0, 0], ["O", "24f", 0.0095, 0.2846, 0.3288]], "relaxed_in": "r²SCAN", "starting_structure": "a calculated one from the Alexandria database"}, "ground_state": {"method": "r²SCAN", "program": "dft", "energy_above_hull_meV_per_atom": 60, "magnetic_order": "antiferromagnetic"}, "notes_on_the_results": {"notes": ["For the interpolation, each force constant, apart from the dipoles' part, which is summed by Ewald's method, is shared among its pair's periodic images, with weights that fall as the seventh power of their distance, and the shares are then adjusted to meet Born and Huang's conditions of rotational invariance and zero stress. That leaves the modes at the superlattice's own wavevectors as they were calculated.", "The optical frequencies at Γ are without the shift of the longitudinal modes, which takes none above the highest.", "The zone's boundary is listed only where a wave doubles the cell. The softest mode there has 52% of its kinetic energy on Ru, 34% on O and 15% on Ca, and moves the atoms mostly across the wavevector. O moves furthest.", "The forces are those of its calculated antiferromagnetic order at 0 K.", "The dispersion's lines are in the reciprocal axes of the conventional cell, and run from Γ up to the wave that doubles the primitive cell. A point with * is interpolated, which is least sure for the lowest branches, and can make a real mode imaginary, or an imaginary one real. At ζ = 0 the longitudinal modes have their shift for that direction. The moments make some equivalent directions unlike. Each line is only one of those, and its indices don't say which.", "The remaining notes are on the crystal's structure and ground state.", "In its magnetic order, a distortion shifts atoms by up to 0.02 Å, which is averaged out in the structure that is given.", "Without a U, the gap in r²SCAN of a compound with moments on an open d shell can be several times too narrow.", "The ground state leaves out spin–orbit coupling, which is strong on Ru, and can change or remove the moments, and with them the order and any gap."]}, "run_times": {"this_property": ["r²SCAN single point, 265 runs (spin-polarised): from 2.0 min (58 atoms, 72 k-points) to 16 min (116 atoms, 36 k-points) on 16 vCPUs (AMD EPYC), summing to 30 h.", "PBEsol+U single point, 3 runs (58 atoms, spin-polarised): from 25 s (3×3×3 k-mesh) to 55 s (4×4×4 k-mesh) on 16 vCPUs (AMD EPYC), summing to 2.0 min.", "PBEsol+U relaxation (58 atoms, 32 k-points, spin-polarised, 6 steps): 60 s on 16 vCPUs (AMD EPYC).", "PBEsol+U single point with band energies, 2 runs (58 atoms, 54 k-points, spin-polarised): 2.1 min (bands at 22 k-points) and 3.1 min (bands at 56 k-points) on 16 vCPUs (AMD EPYC).", "PBEsol+U DFPT permittivity and Born charges with their ground state (58 atoms, 54 k-points, 96-point k-mesh for the field's response in a reduced basis, spin-polarised): 20 min on 32 vCPUs (AMD EPYC).", "phonopy, phonon spectrum and thermal properties from given force constants (29 atoms): 24 s on 4 vCPUs (Intel Xeon).", "phonopy, phonon spectrum and thermal properties from given force constants (29 atoms): 78 s on 1 vCPU (Intel Xeon).", "phonopy, phonon density of states from given force constants (29 atoms): 25 s on 1 vCPU (Intel Xeon).", "phonopy, phonon dispersion from given force constants (29 atoms): 2 s on 1 vCPU (Intel Xeon).", "Together these used 486 vCPU-hours."]}}